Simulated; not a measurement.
{"formula": "Sc8Co2Ag", "space_group": "Imm2", "property": "Bader charges", "method": {"name": "r²SCAN, with Bader's analysis of the density", "program": "our DFT code", "known_error": "In our tests on over 100 crystals, our DFT code's and VASP's mean charges of an element differed by 0.01 e in the median, and by about 0.3 e at most, in perchlorates, where our DFT code's match a calculation with all the electrons."}, "notes": ["Sites are numbered by element in the order of the structure's list, and are given only where an element's atoms differ by 0.05 e or more.", "A Bader charge is not an oxidation state: in a salt it's usually smaller, and in an alloy it also counts how the atoms share the space.", "Our own script averages the atoms' charges, and gives any maximum of the density on a bond between two like atoms of a non-metal or metalloid to those atoms.", "Electrons between the atoms, as in an electride, count as an atom's unless the density has a maximum there.", "The remaining notes are on the crystal's structure and ground state.", "r²SCAN puts the magnetic metals Cr, Fe and Co too low in energy beside many of their compounds, so one that has been made can seem unstable, most of all where that element is among its competing phases.", "r²SCAN can give a metal moments that are too large, or that the real one lacks, and can choose the wrong order."], "values": {"mean_charges_e": {"Sc": 1.21, "Co": -3.34, "Ag": -2.98}, "charges_of_unlike_sites_e": {"Sc1": 1.13, "Sc2": 1.29, "Sc3": 1.31, "Sc4": 1.1, "Sc5": 1.21}, "mean_basin_volumes_Å3": {"Sc": 14.1, "Co": 36.1, "Ag": 37.6}}, "structure": {"cell": {"a": 4.819, "b": 14.584, "c": 6.339}, "sites": [["Sc", "2a", 0, 0, 0], ["Sc", "2b", 0, 0.5, 0.2179], ["Sc", "4d", 0, 0.1629, 0.6231], ["Sc", "4d", 0, 0.2105, 0.089], ["Sc", "4d", 0, 0.3879, 0.7689], ["Co", "4d", 0, 0.3291, 0.3931], ["Ag", "2a", 0, 0, 0.4209]], "relaxed_in": "r²SCAN", "starting_structure": "a calculated one from the Alexandria database"}, "ground_state": {"method": "r²SCAN", "program": "our DFT code", "energy_above_hull_meV_per_atom": 30, "magnetic_order": "antiferromagnetic"}, "run_times": {"this_property": ["Our DFT code, r²SCAN single point with Bader charges, 2 runs (22 atoms, 192 k-points, spin-polarised): 2.4 to 6.7 min each on 16 vCPUs (AMD EPYC)."]}}